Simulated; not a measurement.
{"step": "SiCl4* → SiCl3* + Cl*", "covered_by": "acac*, 5 in the cell, or 3.4 a nm²", "abbreviations": {"acac": "acetylacetonate, C5H7O2"}, "face": "CoSi₂(111)", "about": "Part of a network of reactions for the thermal atomic layer deposition of CoSi2 on itself. The slab was cut from the crystal at rev-vdW-DF2's lattice (a = 5.349 Å), and is 10.7 Å thick, with its lowest 50% of atoms held and Si outermost. In rev-vdW-DF2 it had the lowest surface energy of 18 endings of 9 low-index faces that aren't polar, each in its smallest cell, at chemical potentials midway between those of the film's equilibria with its two neighbouring solids. In rev-vdW-DF2's tests of this slab with Cl, CO and an adatom, a finer k-mesh than the energies' moved an energy of adsorption by up to 0.02 eV (1.6%), a wider cell (where the site was the same) by 0.01 eV (1.2%), and more held layers by 0.09 eV (7.5%), where the percentages are of those energies' mean size.", "method": "Plane-wave PAW DFT in our DFT code. rev-vdW-DF2 made the structures and vibrations, from starts that learned potentials proposed, and r²SCAN+rVV10, optB88-vdW and RPBE are single points on those structures. optB88-vdW is close kin to rev-vdW-DF2, so their agreement shows little. RPBE has no dispersion, so it binds large fragments too weakly, to the slab and to each other. A star marks what is adsorbed. Energies are electronic, with no zero-point energy unless they say so. PET-MAD ran with D3 dispersion. The slab is Co48Si96, with its lowest 72 atoms held, in a cell of 1.49 nm² by 30 Å, with a dipole correction. Its k-mesh is 2×2 shifted for structures and 3×3 shifted for energies, which are extrapolated from a Gaussian smearing of 0.2 eV. Each energy had a search for lower electronic states. rev-vdW-DF2's also tested for a magnet, and the other methods have spin only where it found one. In a bond or a structure the slab's atoms are marked (s) and the layer's (l), and z is from the slab's highest atom under the layer alone. Atoms count as bonded within 1.22 times the sum of their covalent radii plus 0.1 Å, and hollows of different stacking aren't told apart. Wavenumbers are with the slab held still, so by the reduced mass the stretch of a bond to one of its atoms is too low, by up to about half where that atom is much the lighter. The layer is held still too, so the stretch of a heavy atom's bond to one of its light atoms can be several times too low. The layer's copies are spectators, and whatever the equation names is added to them. Every structure has that same count, which stay whole on the slab but are arranged anew, and its energy is taken against the layer alone, as its own search arranged it, which needn't be the lowest way. What is added can squeeze the spectators into the rest of a small cell, which can cost more than on a wide face at this coverage. Only a metal atom that is added, bare or in a complex, may bond to spectators, and not if one of its ligands is their like. Any other bond to one counts as another species, and so as another step. Whether such a layer would form, or last at a process's temperature, isn't tested here. Each reactant and product is at its lowest found, in a cell of its own with the whole layer. But SiCl4* was sought by landing the free molecule, so a lower form may lie behind a barrier. A path may pass through such a form, and the values still count from the given one.", "the_layer_alone_in_rev-vdW-DF2": {"copies_by_their_bonds": {"O to 1 Si (×2)": 5}}, "search": "The learned potential PET-MAD began 18 scans and 40 guesses with the bonds half made, tried tops in 112 further arrangements of the spectators, and refined the lowest. DFT tried 2 of its lowest paths, and a lower one may exist. Moves between sites, of the spectators too, are taken to be faster than the step.", "known_errors": ["Against 15 barriers of small molecules on Ru, Rh, Ir and NiAl, derived from measurements (three are those of functionals that match molecular beams, one of them RPBE), the mean absolute error was 0.41 eV (46% of the mean size) in rev-vdW-DF2, 0.50 (55%) in r²SCAN+rVV10, 0.35 (39%) in optB88-vdW and 0.16 (18%) in RPBE. On average rev-vdW-DF2 put the 7 from the gas 0.56 eV (77%) too low, the 5 splittings on the surface 0.29 eV (31%) too low and the 3 recombinations 0.28 eV (22%) too high. In rev-vdW-DF2, 29 differences between them of over 0.2 eV (0.87 on average) were 58% off, and 86% had the right sign. So rev-vdW-DF2 missed our pass mark (0.2 eV and 25%, with differences under 50% off and 85% right in sign). RPBE met it. Trends between faces are barely tested. No measured case had a halogen, a precursor or a large ligand, or was on Mo or a silicide.", "That check is of clean faces. Among spectators only two values were checked, water's binding among O on Ru and CO's barrier to burning among O on Rh (with 0.44 of a layer, against the measured 0.5), and the mean absolute error was 0.18 eV (20% of the mean size) in rev-vdW-DF2, 0.33 (37%) in r²SCAN+rVV10, 0.18 (21%) in optB88-vdW and 0.27 (30%) in RPBE. These are too few for a pass.", "A lower arrangement may exist. A fragment that is no step's reactant has seldom had such a start.", "Of 161 random states and tops on covered faces, a search twice as long from another seed found one lower by over 0.1 eV for 29 (18%), by 1.12 eV at most, and only a higher one for 25. It found one for 1 of the 2 that had none.", "In 14 random cases with no spin in the narrower cells, VASP's r²SCAN+rVV10 gave the saddles' heights over their two ends within 0.008 eV of this program's on average (1.0% of their mean size), and 0.04 eV at worst."], "outcome": "The top is a saddle that was converged on DFT's forces, with a negative curvature along its mode. DFT relaxations from its two sides gave the structures before and after it. Those could stop at 0.05 eV/Å, so either may be a shelf and no true minimum.", "top_above_the_reactants_eV": {"covered": {"r²SCAN+rVV10": 2.32, "optB88-vdW": 0.6, "RPBE": 1.9}, "clean": {"rev-vdW-DF2": 1.06, "r²SCAN+rVV10": 1.06, "optB88-vdW": 1.14, "RPBE": 1.4}}, "top_above_the_free_molecule_eV": {"covered": {"r²SCAN+rVV10": 1.96, "optB88-vdW": 0.1, "RPBE": 2.08, "signs": "agree"}, "clean": {"rev-vdW-DF2": 0.66, "r²SCAN+rVV10": 0.64, "optB88-vdW": 0.63, "RPBE": 1.62}}, "rates": {"about": "By transition-state theory, at kT/h over the highest in free energy of the top and the two sides, with no tunnelling, diffusion or count of equivalent paths. Where two fragments meet, a constant is per site, and is to be multiplied by both coverages. The adsorbate's atoms vibrate harmonically on a rigid slab, with imaginary modes and those under 50 cm⁻¹ raised to that, which understates the entropy of what is loosely bound. They leave out the layer's own vibrations and the entropy of its arrangements. The products apart have no energy here, so no rise to them is counted.", "°C": [200, 300, 400], "forward": {"rev-vdW-DF2_zero_point_change_to_the_top_eV": -0.05, "rev-vdW-DF2_prefactor_over_the_top_at_300_°C_per_s": "8.6e+12", "log10_rate_constant_per_s": {"rev-vdW-DF2": [1.4, 3.5, 5.0], "r²SCAN+rVV10": [-11.3, -7.0, -4.0], "optB88-vdW": [7.0, 8.1, 8.9], "RPBE": [-6.8, -3.3, -0.8], "range": [18.3, 15.1, 12.9], "range_without_RPBE": [18.3, 15.1, 12.9]}}, "from_the_gas": {"about": "Of an ideal gas that is trapped at every collision, and then either leaves or takes this step, on 15 sites a nm². It assumes a free way to where the path begins, which may be a ready hole in the layer, so the real chance may be orders of magnitude lower.", "collisions_per_site_and_s_at_10_Pa": [6200.0, 5600.0, 5200.0], "log10_chance_per_collision_if_the_way_in_is_free": {"rev-vdW-DF2": [-11.1, -9.5, -8.3], "r²SCAN+rVV10": [-23.6, -19.8, -17.1], "optB88-vdW": [-3.8, -3.5, -3.2], "RPBE": [-25.0, -20.9, -18.0], "range": [21.2, 17.4, 14.8], "range_without_RPBE": [19.8, 16.3, 13.9]}}}, "in_rev-vdW-DF2": {"apart": {"SiCl4*": "it lies clear of the slab", "Cl*": "Cl to 1 Si"}, "along_the_path": {"before": {"eV_against_the_top_on_the_structures_mesh": -0.38, "parting_Si2–Cl4_Å": 2.02, "bonded": "it lies clear of the slab"}, "top": {"eV_against_the_top_on_the_structures_mesh": 0.0, "parting_Si2–Cl4_Å": 2.36, "bonded": "no bond to the slab"}, "after": {"eV_against_the_top_on_the_structures_mesh": -0.66, "parting_Si2–Cl4_Å": 3.44, "bonded": "Cl to 1 Si"}}, "at_the_top": {"bonds_to_the_slab_Å": "none, and the nearest contact is 2.75 Å", "own_bonds_Å": {"Cl1–Si2": 2.13, "Si2–Cl3": 2.15, "Si2–Cl4": 2.36, "Si2–Cl5": 2.15}, "bader_charge_e": -0.69, "bader_charges_e": {"Cl1": -0.74, "Si2": 2.04, "Cl3": -0.72, "Cl4": -0.55, "Cl5": -0.73}, "work_function_eV": {"the_layer_alone": 2.62, "with_it": 3.63}, "wavenumbers_cm-1": "165i 31 41 47 62 71 75 118 129 147 158 211 393 432 446", "to_the_nearest_spectators_Å": ["Cl1–H(l) 2.58", "Cl5–H(l) 2.62", "Cl3–H(l) 2.76"], "structure_Å": "Cl1 0.00 0.00 5.72; Si2 -1.29 1.52 4.98; Cl3 -3.06 1.19 6.16; Cl4 -1.08 1.39 2.63; Cl5 -0.45 3.27 5.93; H(l) 1.85 -1.06 4.26; H(l) 1.66 3.29 4.38; H(l) -4.67 -0.02 4.27"}}, "notes": ["Some of the clean face's values are from a cell of another width.", "In RPBE the reactant lies above the free molecule at this structure, so barriers and rates from that state mean little there."], "doubts": ["Some of these results are doubtful; see the notes after them."], "notes_on_the_results": {"doubts": ["SiCl4*, with the layer, moves an atom of the slab by about 0.93 Å, so it doesn't simply lie on the face as that was cut.", "Cl*, with the layer, moves an atom of the slab by about 0.99 Å, so it doesn't simply lie on the face as that was cut.", "The top, with the layer, moves an atom of the slab by about 0.88 Å, so it doesn't simply lie on the face as that was cut.", "Past the top one product has yet to bond to the surface. DFT didn't follow the rest of the way, so the barrier may be too low."]}, "run_times": ["a search for a fragment's layers with the learned potential PET-MAD (270 atoms): 12,859 s on 16 vCPUs (AMD EPYC).", "anneals by molecular dynamics, and relaxations with a learned potential, and not DFT (214 atoms): 112 s on one shared H100.", "relaxations with a learned potential, and not DFT (214 atoms): 5 s on one shared H100.", "rev-vdW-DF2 relaxation of a slab in our DFT code, 5 runs (214 atoms): 424 to 832 s each on 16 vCPUs (AMD EPYC).", "rev-vdW-DF2 single point on a slab in our DFT code, with a search for lower electronic states, 3 runs (214 to 219 atoms): 415 to 589 s each on 32 vCPUs (AMD EPYC).", "a search for a fragment's poses with the learned potential PET-MAD (149 atoms): 877 s on 16 vCPUs (Intel Xeon).", "a search for a step's saddles with the learned potential PET-MAD, 2 runs (149 to 219 atoms): 1,832 to 7,777 s each on 16 vCPUs (AMD EPYC).", "a search for a fragment's poses among spectators with the learned potential PET-MAD (219 atoms): 1,231 s on 16 vCPUs (AMD EPYC).", "rev-vdW-DF2 search for a saddle and its ends in our DFT code, with the learned potential PET-MAD choosing the steps (219 atoms): 2,289 s on 16 vCPUs (AMD EPYC).", "r²SCAN+rVV10 single point on a slab in our DFT code, with a search for lower electronic states, 2 runs (214 to 219 atoms): 232 to 353 s each on 32 vCPUs (AMD EPYC, Intel Xeon).", "optB88-vdW single point on a slab in our DFT code, with a search for lower electronic states, 2 runs (214 to 219 atoms): 65 to 67 s each on 32 vCPUs (AMD EPYC).", "RPBE single point on a slab in our DFT code, with a search for lower electronic states, 2 runs (214 to 219 atoms): 54 to 63 s each on 32 vCPUs (AMD EPYC).", "rev-vdW-DF2 single point on a slab in our DFT code, with a search for lower electronic states (214 atoms): 122 s on 16 vCPUs (Intel Xeon).", "rev-vdW-DF2 force constants of an adsorbate by finite differences in our DFT code (219 atoms): 3,026 s on 16 vCPUs (Intel Xeon)."]}